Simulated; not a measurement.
{"formula": "Tl2AgCuCl4", "space_group": "I-42m", "property": "refractive index and optical absorption", "method": {"name": "r²SCAN+rVV10 by independent particles, moved to HSE06's gap, without excitons, local fields, phonons or spin–orbit coupling", "program": "dft", "known_error": "In our tests on 54 crystals with direct gaps over 1.2 eV, it missed the refractive index measured below the gap by 3% on average, while Abbe numbers were about a quarter too high, and absorption near the edge was often only half the measured."}, "notes": ["If p, d or f levels of Tl form a band edge, spin–orbit coupling mixes them, which can brighten a weak or forbidden transition, though not one that parity forbids, and can shrink the spread between polarisations.", "The onsets share the error of HSE06's gap. In our tests on ten halides of Tl or Pb, HSE06 without spin–orbit coupling missed the measured gap by 0.3 eV on average, either way.", "In our tests on five halides of Tl or Pb, HSE06's gap with the coupling was 0.4 to 1.0 eV narrower than the measured one.", "Coordinates of k are in the reciprocal axes of the conventional cell.", "The remaining notes are on the crystal's structure and ground state.", "r²SCAN binds monovalent Cu in halides too weakly against divalent Cu and the metal, by 0.3 to 0.5 eV for each Cu atom in our tests against measurement. So it makes the real CuCl, CuBr and CuI unstable, and halides with less Cu too stable.", "r²SCAN+rVV10 puts Cu's and Ag's filled d levels too high, so such a compound's gap is typically 1 to 2 eV too narrow, and can close.", "With spin–orbit coupling a gap in r²SCAN+rVV10 is usually too narrow, so it needn't be nearer the real one than the gap without."], "caution": "Some of these results are doubtful; see the notes after them.", "values": {"refractive_index_at_long_wavelengths": 2.13, "electronic_permittivity": 4.53, "refractive_index_at_589_nm": 2.21, "refractive_index_at_589_nm_by_polarisation": {"across c": 2.16, "along c": 2.31}, "birefringence_at_long_wavelengths": 0.116, "birefringence_at_589_nm": 0.153, "abbe_number": null, "onset_of_direct_absorption_at_1_per_μm_eV": 2.79, "onset_above_band_gap_eV": 0.49, "onset_of_direct_absorption_at_10_per_μm_eV": 3.97, "direct_absorption_at_589_nm_per_μm": 0, "efficiency_of_an_ideal_solar_cell_0.5_μm_thick_by_direct_absorption_percent": 6.6}, "structure": {"cell": {"a": 7.368, "c": 7.025}, "sites": [["Tl", "4c", 0, 0.5, 0], ["Ag", "2a", 0, 0, 0], ["Cu", "2b", 0, 0, 0.5], ["Cl", "8i", 0.1679, 0.1679, 0.2754]], "relaxed_in": "r²SCAN+rVV10", "starting_structure": "a calculated one from the Alexandria database"}, "ground_state": {"method": "r²SCAN+rVV10", "program": "dft", "energy_above_hull_meV_per_atom": 29, "magnetic_order": "none"}, "notes_on_the_results": {"notes": ["Every transition is moved up by 1.24 eV, which makes the least direct gap 2.49 eV, as in HSE06. The band gap in HSE06 is 2.31 eV, and without phonons nothing is absorbed between the two.", "The transition across r²SCAN+rVV10's least direct gap, at the zone-boundary point k = (1, 0, 0), is forbidden or nearly so: its Kane energy 2|p|²/m is under 0.01 eV. The first transition at that point whose mean Kane energy is 1 eV or more lies 2.12 eV higher.", "Some polarisation reaches 1 per μm at 2.61 eV, and at 3.15 eV all of them do, a spread of 0.54 eV. By axis, it is first reached at 3.15 eV across c and 2.61 eV along c.", "Up to 9 eV, the mean ε₂, smoothed by 0.1 eV, has peaks of 1.9 at 4.4 eV, 5.6 at 7.0 eV and 6.6 at 8.0 eV.", "The mean index rises by 0.0848 from 656 to 486 nm, for an Abbe number of 14.3, which doesn't count, since the crystal absorbs at or near those wavelengths.", "Sunlight (AM1.5G) offers 8.9 mA/cm² above the band gap of 2.31 eV, of which a film 500 nm thick on a mirror, with no reflection at its front, absorbs 3.6 by direct transitions. With only the radiative loss of a perfect absorber with that gap, a film's efficiency would be 6.6%.", "Spin–orbit coupling, which is left out, narrows the least direct gap by 0.30 eV, and may move the onsets by as much. A solar cell's efficiency could be far from this one."]}, "run_times": {"this_property": ["HSE06 single point with band energies (8 atoms, 5×5×5 k-mesh, bands at 4 k-points): 51 s on 16 vCPUs (Intel Xeon).", "r²SCAN+rVV10 single point with independent-particle optics (8 atoms, 5×5×5 k-mesh, 82 bands, k·p interpolation between the k-points): 83 s on 4 vCPUs (Intel Xeon).", "r²SCAN+rVV10 single point with independent-particle optics (8 atoms, 5×5×5 k-mesh, 1 k-point for the optics, 13 empty bands): 31 s on 4 vCPUs (Intel Xeon).", "Together these used 21 vCPU-minutes."]}}